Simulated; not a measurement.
{"formula": "Nd2Si2O7", "space_group": "P2_1/c", "property": "orbital make-up of the electronic states", "method": {"name": "r²SCAN, with Löwdin's projections of the states", "program": "our DFT code", "known_error": "In our tests on 61 crystals, our DFT code and VASP agreed within 0.05 eV on a centre and 1 point on a share nine times in ten, but another choice of orbitals often changes a share by 10 to 60% of itself, and typically moves a centre by 0.1 eV, or by 0.3 for an early metal's d and 0.7 for a metal's p."}, "notes": ["Our DFT code projects the states on free atoms' orbitals, made orthogonal by Löwdin's method, and our own script averages over energy, so counts and shares are approximate.", "A shell's centre is the mean energy of the middle 80% of its filled states, over all its element's atoms, and its marks are the means around their 10% and 90% points. Its count includes its share of the bonds, so a formally empty shell has one too.", "What a shell has below the lowest energy that is counted, as in the 2s bands of N, O and F, is left out, so its count can be short.", "Energies are from the valence-band top, and states are counted down to −12 eV. A shell may have gaps between its marks, so its centre is a mean and needn't be a level. Weight in a distant band can pull a mark far out, and the centre too.", "The shares of the highest filled and the lowest empty state are means over any states that are degenerate with them. Those within 0.3 eV can differ, since a flatter band nearby can outweigh that state.", "The rest of the states lies in shells that aren't named, such as most elements' outer s, or in no orbital, as between the atoms. Most metals' empty p shells aren't projected on, so their neighbours' counts and shares take in part of that weight.", "The d shell of Nd is wide enough to take in part of the neighbours' states, so its weight in the filled states can be too high.", "The remaining notes are on the crystal's structure and ground state.", "The measured crystal that matches it was made under high pressure, and may be only metastable at normal pressure.", "Nd is calculated as trivalent, with its 4f electrons held in the core, so their moment and levels are left out. Its PAW file is pslibrary's, regenerated with an added f projector that was set by agreement with VASP.", "The gap in r²SCAN is usually too narrow, but the 4f levels that are left out, above all Pr's and Tb's, can really lie inside a wide gap, and make the real one narrower still."], "values": {"filled_shells": {"Nd 5d": {"electrons_per_atom": 1.1, "centre_eV": -2.84, "lower_mark_eV": -5.0, "upper_mark_eV": -1.1}, "Si 3p": {"electrons_per_atom": 0.9, "centre_eV": -4.07, "lower_mark_eV": -6.0, "upper_mark_eV": -2.2}, "O 2p": {"electrons_per_atom": 5.0, "centre_eV": -2.4, "lower_mark_eV": -5.2, "upper_mark_eV": -0.6}}, "shares_within_0.3_eV_of_the_valence_band_top_percent": {"O 2p": 95, "Nd 5d": 2, "Si 3p": 1, "the rest": 2}, "shares_within_0.3_eV_of_the_conduction_band_bottom_percent": {"Nd 5d": 84, "O 2p": 9, "Si 3p": 3, "the rest": 5}, "shares_of_the_highest_filled_state_percent": {"O 2p": 96, "Nd 5d": 1, "Si 3p": 1, "the rest": 2}, "shares_of_the_lowest_empty_state_percent": {"Nd 5d": 82, "O 2p": 9, "Si 3p": 3, "the rest": 6}}, "structure": {"cell": {"a": 6.681, "b": 6.738, "c": 12.8, "beta": 108.46}, "sites": [["Nd", "4e", 0.0306, 0.1061, 0.3606], ["Nd", "4e", 0.3613, 0.1854, 0.1576], ["Si", "4e", 0.2055, 0.5745, 0.393], ["Si", "4e", 0.3948, 0.6743, 0.0852], ["O", "4e", 0.0022, 0.7178, 0.3358], ["O", "4e", 0.1619, 0.1071, 0.9634], ["O", "4e", 0.2231, 0.007, 0.5494], ["O", "4e", 0.2892, 0.504, 0.2928], ["O", "4e", 0.3034, 0.6738, 0.657], ["O", "4e", 0.3811, 0.0828, 0.3438], ["O", "4e", 0.4011, 0.7139, 0.4711]], "relaxed_in": "r²SCAN", "starting_structure": "a measured one from the Crystallography Open Database"}, "ground_state": {"method": "r²SCAN", "program": "our DFT code", "energy_above_hull_meV_per_atom": 0, "magnetic_order_without_4f_moments": "none"}, "run_times": {"this_property": ["Our DFT code, r²SCAN single point with density of states (44 atoms, 48 k-points, 405-point k-mesh for the density of states): 2.2 min on 16 vCPUs (AMD EPYC)."]}}